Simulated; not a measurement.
{"formula": "RbSmTe2", "space_group": "R-3m", "property": "quasiparticle band gap", "method": {"name": "G₀W₀ from r²SCAN, without phonons or spin–orbit coupling, but for the values that name the coupling", "program": "our DFT code", "known_error": "In our tests on six semiconductors with 4f electrons in the core, G₀W₀ from r²SCAN missed the measured optical gap by up to 0.5 eV, either way."}, "notes": ["The 4f electrons of Sm are held in the core, so this is the gap between the other bands, and any 4f level inside it is missed. There is no harder PAW file with that core, so every run has the usual one for Sm.", "Spin–orbit coupling on Te can narrow the gap by tenths of an eV or more where its p or d states form a band edge, above all a degenerate one.", "Excitons absorb light below this gap: by some tens of meV in a covalent semiconductor, by up to several tenths of an eV in an oxide, and by 1 to 4 eV where molecular ions or separate groups, such as NO₂⁻ or VO₄³⁻, hold them.", "Our DFT code gives the quasiparticle levels, and our own scripts extrapolate them in plane waves and k-points and interpolate them onto a denser mesh of k-points.", "Coordinates of k are in the reciprocal axes of the conventional cell.", "The remaining notes are on the crystal's structure and ground state.", "Sm is calculated as trivalent, with its 4f electrons held in the core, so their moment and levels are left out. Its PAW file is pslibrary's, regenerated with an added f projector that was set by agreement with VASP.", "Sm's empty 4f level may really lie below the conduction band, and narrow the gap.", "The ground state's values with spin–orbit coupling are our DFT code's without it, plus the changes that VASP finds in r²SCAN, since our DFT code can't add it with our PAW files that hold 4f electrons in the core."], "caution": "Some of these results are doubtful; see the notes after them.", "values": {"band_gap_eV": 2.62, "gap_type": "indirect", "valence_top_at": "Γ", "conduction_bottom_at": "zone-boundary point k = (0, 0.5, 1)", "least_direct_gap_eV": 3.47, "least_direct_gap_at": "zone-boundary point k = (0, 0.5, 1)", "numerical_error_eV": 0.07, "quasiparticle_weight_at_valence_top": 0.78, "quasiparticle_weight_at_conduction_bottom": 0.79, "gap_between_the_same_states_in_r²SCAN_eV": 1.57, "gap_between_the_same_states_with_bare_exchange_eV": 7.0, "band_gap_with_spin_orbit_eV": 2.32, "least_direct_gap_with_spin_orbit_eV": 3.25}, "structure": {"cell": {"a": 4.555, "c": 25.334}, "sites": [["Rb", "3a", 0, 0, 0], ["Sm", "3b", 0, 0, 0.5], ["Te", "6c", 0, 0, 0.2352]], "relaxed_in": "r²SCAN+rVV10", "starting_structure": "a calculated one from the Materials Project"}, "ground_state": {"method": "r²SCAN+rVV10", "program": "our DFT code", "energy_above_hull_meV_per_atom": 0, "band_gap_eV": 1.53, "band_gap_with_spin_orbit_eV": 1.23, "magnetic_order_without_4f_moments": "none"}, "notes_on_the_results": {"notes": ["G₀W₀ starts from r²SCAN without rVV10, whose gap on this structure is 1.57 eV.", "On 49 k-points, with the screening and the empty bands cut off at 100 eV, G₀W₀'s gap is an unconverged 2.42 eV. Extrapolating the mesh, from 32 and 49 points, changes that by +0.05 eV. Extrapolating the basis, by runs with harder PAW files and cutoffs of up to 260 eV on a coarser mesh, and by a remainder that is fitted to higher cutoffs in small cells, changes it by +0.15 eV. The numerical error is about ±0.07 eV, mostly from the basis.", "The gap with spin–orbit coupling is G₀W₀'s, less the 0.30 eV that the coupling takes from the gap in VASP's r²SCAN on this structure. That is only an estimate, and may be too wide, since VASP's band edges weren't searched for. The least direct gap with it is estimated in the same way. The coupling can't be added in our DFT code, since our PAW files with 4f electrons in the core are only scalar-relativistic.", "The remaining notes are on the crystal's structure and ground state.", "The ground state's band edges weren't searched for again with spin–orbit coupling, so its gap with that may be too wide."]}, "run_times": {"this_property": ["Our DFT code, G₀W₀@r²SCAN quasiparticle energies with their ground state, 6 runs (4 atoms): from 6 s (4 k-points, 371 bands, 100 eV screening cutoff) to 51 s (4 k-points, 1,471 bands, 260 eV screening cutoff) on 4 vCPUs (Intel Xeon), summing to 2.4 min.", "Our DFT code, r²SCAN+rVV10 single point with band energies (4 atoms, 64 k-points, bands at 11 k-points): 6 s on 4 vCPUs (Intel Xeon).", "Together these used 9.8 vCPU-minutes."]}}